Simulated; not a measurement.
{"formula": "KDyMo2O8", "space_group": "Pbcn", "property": "elastic stiffness", "method": {"name": "r²SCAN, from the stresses under strains of about 1% with the atoms relaxed, at 0 K", "program": "our DFT code", "known_error": "In our tests of r²SCAN on semiconductors and insulators without moments, the bulk modulus was typically 6% from the measured one (167 crystals), and the shear modulus 4%, mostly too high (57)."}, "notes": ["The constants are the independent ones, in Voigt's notation, with x along a and y in the plane of a and b.", "The first three moduli are a polycrystal's, as Hill's means of Reuss's and Voigt's bounds, and they give the sound speeds and the Debye temperature. The hydrostatic bulk modulus is a single crystal's, in the limit of zero pressure. The minimum conductivity is Cahill's estimate of what vibrations alone would carry in the same solid fully disordered, at high temperature, and isn't the crystal's.", "An elastically stable crystal can still have unstable vibrations.", "With 4f held in the core, any softening from those electrons' order or their response to a strain is left out. In our tests on 19 such crystals of trivalent lanthanides, eight of them elements, the bulk modulus was typically 4% from the measured one.", "The remaining notes are on the crystal's structure and ground state.", "Dy is calculated as trivalent, with its 4f electrons held in the core, so their moment and levels are left out. Its PAW file is pslibrary's, regenerated with an added f projector that was set by agreement with VASP.", "The gap in r²SCAN is usually too narrow, but the 4f levels that are left out, above all Pr's and Tb's, can really lie inside a wide gap, and make the real one narrower still."], "structure": {"cell": {"a": 5.066, "b": 18.485, "c": 7.926}, "sites": [["K", "4c", 0, 0.2263, 0.25], ["Dy", "4c", 0, 0.9957, 0.25], ["Mo", "8d", 0.0204, 0.3992, 0.511], ["O", "8d", 0.107, 0.3128, 0.9829], ["O", "8d", 0.2315, 0.4023, 0.3337], ["O", "8d", 0.2408, 0.4069, 0.6861], ["O", "8d", 0.2506, 0.4654, 0.0029]], "relaxed_in": "r²SCAN", "starting_structure": "a measured one from the Crystallography Open Database"}, "values": {"bulk_modulus_GPa": 35.9, "shear_modulus_GPa": 18.5, "young_modulus_GPa": 47.4, "poisson_ratio": 0.28, "elastically_stable": true, "elastic_constants_GPa": {"C11": 108, "C12": 21.2, "C13": 29.2, "C22": 33.5, "C23": 24.6, "C33": 73.7, "C44": 17.6, "C55": 25.7, "C66": 12.0}, "density_g_per_cm3": 4.67, "hydrostatic_bulk_modulus_GPa": 31.1, "bulk_modulus_bounds_GPa": [31.1, 40.6], "shear_modulus_bounds_GPa": [16.6, 20.4], "universal_anisotropy_index": 1.4, "bulk_over_shear_modulus": 1.94, "young_moduli_along_x_y_z_GPa": [91.4, 23.9, 53.7], "linear_compressibilities_along_x_y_z_per_TPa": [3.3, 24.8, 3.97], "longitudinal_sound_speed_km_per_s": 3.6, "transverse_sound_speed_km_per_s": 1.99, "mean_sound_speed_km_per_s": 2.22, "debye_temperature_K": 265, "minimum_lattice_thermal_conductivity_W_per_m_K": 0.68}, "ground_state": {"method": "r²SCAN", "program": "our DFT code", "energy_above_hull_meV_per_atom": 0, "magnetic_order_without_4f_moments": "none"}, "run_times": {"this_property": ["Our DFT code, r²SCAN relaxation in a fixed cell for the elastic constants, 7 runs (48 atoms, 24 k-points): from 31 s (3 steps) to 2.4 min (6 steps) on 16 vCPUs (Intel Xeon), summing to 9.1 min."]}}